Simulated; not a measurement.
{"formula": "Ti3AlC", "space_group": "Pm-3m", "property": "dilute substitutional solute", "of": {"solute": "Cu"}, "method": {"name": "r²SCAN supercell, relaxed in a fixed cell and corrected for its strain", "program": "dft", "known_error": "In pure non-magnetic metals, plain r²SCAN missed 22 measured heats of solution by 0.13 eV on average and up to 0.5, 32 changes of volume by 0.6 Å³ and up to 3.8, with transition metals' the worst, and 18 bindings with a vacancy by 0.07 eV and up to 0.2, and all three heats at saturation were 0.3 to 0.7 eV too high; no compound was checked."}, "notes": ["One atom of Cu took the place of one of Al or Ti or C in a supercell of 50 atoms that repeats every 9.3 Å, and the atoms were relaxed in the fixed cell. Each of three unlike sites was calculated.", "Only the kinds of vacancy beside the solute were calculated, and the host's commonest may be another."], "structure": {"cell": {"a": 4.167}, "sites": [["Ti", "3c", 0, 0.5, 0.5], ["Al", "1a", 0, 0, 0], ["C", "1b", 0.5, 0.5, 0.5]], "relaxed_in": "r²SCAN", "starting_structure": "a calculated one from the Materials Project"}, "values": {"replaces": "Al", "heat_of_solution_from_its_element_eV": 0.01, "chemical_potential_of_the_replaced_atom_for_that_heat_from_its_element_eV": -0.95, "heat_of_solution_at_saturation_eV": 0.24, "change_of_volume_Å3_per_solute_atom": -2.3, "strongest_binding_with_a_neighbouring_vacancy_eV": -0.21, "that_vacancy_is_of": "Al"}, "ground_state": {"method": "r²SCAN", "program": "dft", "energy_above_hull_meV_per_atom": 0, "magnetic_order": "none"}, "notes_on_the_results": {"notes": ["Its heat of solution on Al is 0.01 eV, counted from fcc Cu (space group Fm-3m). That is for the growth of the host that favours the solute most, with a chemical potential, counted from the element at 0 K, of −0.95 eV for Al, in equilibrium with solid Ti₃Al from the Materials Project and solid Ti₃C₂ from Alexandria. The heat would be 1.51 eV on Ti and 3.24 eV on C, in the growth that favours each. So those differences needn't be site preferences. The Cu prefers the site of Al to that of Ti by 1.58 eV where the host is grown poorest in Al or C, and the site of Al to that of Ti by 1.25 eV where it is poorest in Ti. At saturation the heat on Al is 0.24 eV, with chemical potentials, counted from the elements at 0 K, of −0.23 eV for Cu and −0.95 eV for Al, in equilibrium with solid Ti₃Al from the Materials Project, solid Ti₃C₂ from Alexandria and solid Ti₃CuAl₂C (structure by analogy). That heat depends on how stable solid Ti₃C₂ and solid Ti₃CuAl₂C really are, for which only a predicted structure was used. The higher the heat at saturation, the less dissolves.", "With the Cu on Al, relaxing moves the nearest atoms: 12 Ti by 0.02 Å inwards. The Cu stays on the site, and as nearest neighbours has 12 Ti at 2.93 Å. By the cell's stress and the host's bulk modulus, each atom of Cu would shrink the crystal by 2.3 Å³, or 16% of a mean atom's volume. The Cu has next to no moment.", "On Ti the Cu would change the volume by −3.7 Å³, and has 2 C at 1.99 Å. On C it would change the volume by +18.4 Å³, and has 6 Ti at 2.24 Å.", "Its binding energy with a vacancy of Al at 4.17 Å is −0.21 eV, so they repel. There the Cu, which is on Al, moves 0.02 Å towards the empty site. With other neighbours it is −0.23 eV for Ti at 2.95 Å. Each is counted from the solute and the vacancy in cells of their own, with every cell corrected for its strain. A lone vacancy takes 2.88 eV on Ti and 2.90 eV on Al, in the growth for which the heat of solution is given.", "No site between the atoms was calculated. Each cell was relaxed again after the Cu, or a lone vacancy's neighbour, had been pushed 0.3 Å off its place, so that no symmetry could hold it. That gained no more than 0.02 eV. A lower form may still have been missed. Zero-point motion and the entropy of vibrations are left out."]}, "run_times": {"this_property": ["Choice of a supercell: 2 s on 16 vCPUs (Intel Xeon).", "r²SCAN single point, 19 runs: from 19 s (5 atoms, 2,400 k-points) to 3.6 min (49 atoms, 240 k-points) on 16 vCPUs (AMD EPYC), summing to 27 min.", "r²SCAN relaxation in a fixed cell, 21 runs (3×3×3 k-mesh): from 25 s (50 atoms, 4 steps) to 65 s (49 atoms, 6 steps) on 16 vCPUs (AMD EPYC), summing to 14 min.", "Together these used 11 vCPU-hours.", "Its runs, timed or not, include those on the perfect crystal, but not any shared ones behind its elements' energies and its competing phases."]}}